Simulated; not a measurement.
{"formula": "MnVF5", "space_group": "Immm", "property": "electric field gradients and quadrupole couplings", "method": {"name": "r²SCAN+U (U = 1.7 eV on Mn and 1 eV on V)", "program": "dft", "known_error": "In our tests on 74 crystals, none a known magnet or with a U, 83 quadrupole couplings lay typically 10% from the measured ones, but small ones can be far off, and in four salts with nearly degenerate d orbitals Fe's Mössbauer splittings were mostly 1.6 to 3 times too large."}, "notes": ["The gradients are for atoms at rest. Vzz is the tensor's principal value of largest size. A coupling is the size of eQVzz/h, for the isotope's tabulated quadrupole moment Q (Stone, IAEA, INDC(NDS)-0833, 2021). A site's number counts its element's sites in the structure's order.", "The gradients are those of the magnetic state, whose order, uneven filling of the orbitals or slight distortion can give a site a gradient or an asymmetry that the structure's symmetry forbids. Where it makes a site's atoms differ, the largest is given. An NQR line leaves out the hyperfine field of that order, which would split it.", "The remaining notes are on the crystal's structure and ground state.", "In our tests on five chlorides and bromides, the gap in r²SCAN with a U was up to 1.5 eV too narrow. We have tested no fluoride, whose gap may be several eV too narrow.", "r²SCAN+U can choose the wrong magnetic order, or give one to a crystal that really has none."], "caution": "Some of these results are doubtful; see the notes after them.", "values": {"sites": {"Mn": {"Vzz_1e21_V_per_m2": -7.78, "asymmetry": 0.89, "isotope": "55Mn", "quadrupole_coupling_size_MHz": 62.1, "highest_NQR_line_MHz": 16.7}, "V": {"Vzz_1e21_V_per_m2": -10.2, "asymmetry": 0.03, "Vzz_axis": "at 19° to its shortest bond (to F)", "isotope": "51V", "quadrupole_coupling_size_MHz": 12.8, "highest_NQR_line_MHz": 2.75}, "F1": {"Vzz_1e21_V_per_m2": 10.1, "asymmetry": 0.21}, "F2": {"Vzz_1e21_V_per_m2": -5.71, "asymmetry": 0.56}, "F3": {"Vzz_1e21_V_per_m2": 10.1, "asymmetry": 0.38}}}, "structure": {"cell": {"a": 3.835, "b": 6.387, "c": 7.829}, "sites": [["Mn", "2a", 0, 0, 0], ["V", "2c", 0.5, 0.5, 0], ["F", "2d", 0.5, 0, 0.5], ["F", "4h", 0, 0.3038, 0.5], ["F", "4i", 0, 0, 0.2553]], "relaxed_in": "r²SCAN+U (U = 1.7 eV on Mn and 1 eV on V)", "starting_structure": "a calculated one from the Alexandria database"}, "ground_state": {"method": "r²SCAN+U", "program": "dft", "energy_above_hull_meV_per_atom": 38, "magnetic_order": "antiferromagnetic"}, "notes_on_the_results": {"notes": ["By Löwdin's projections, V's d orbitals hold 3.07 electrons, and dxy + dx²−y² − (dxz + dyz)/2 − dz² is −0.67, with z along the axis of Vzz. These counts move charge from anions to cations, so they compare only between sites with like neighbours, and to about 0.03 electron. A positive imbalance makes Vzz more positive, but uneven p orbitals, which aren't counted, often outweigh it.", "Where the asymmetry is near 1, Vzz's sign and axis say little.", "The remaining notes are on the crystal's structure and ground state.", "Another structure of this formula, one built by analogy in space group C2/c, lies 32 meV per atom below the crystal.", "The electrons with a U may settle in several states, and this is the lowest that a search found in this cell."]}, "run_times": {"this_property": ["r²SCAN+U single point with electric field gradients (14 atoms, 288 k-points, spin-polarised): 27 s on 16 vCPUs (AMD EPYC).", "r²SCAN+U single point (14 atoms, 288 k-points, spin-polarised): 25 s on 16 vCPUs (AMD EPYC).", "Together these used 14 vCPU-minutes."]}}